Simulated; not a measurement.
{"fragment": "CH", "formula": "CH", "face": "TaSi₂(10-12)", "about": "Part of a network of reactions for the thermal atomic layer deposition of TaSi2 on itself. The slab was cut from the crystal at rev-vdW-DF2's lattice (a = 4.800, c = 6.586 Å), and is 7.6 Å thick, with its lowest 52% of atoms held and Si outermost. In rev-vdW-DF2 it had the lowest surface energy of 24 endings of 6 low-index faces that aren't polar, each in its smallest cell, at chemical potentials midway between those of the film's equilibria with its two neighbouring solids. In rev-vdW-DF2's tests of this slab with Cl, CO and an adatom, a finer k-mesh than the energies' moved an energy of adsorption by up to 0.009 eV (0.6%), a wider cell (where the site was the same) by 0.01 eV (0.7%), and more held layers by 0.06 eV (3.8%), where the percentages are of those energies' mean size.", "method": "Plane-wave PAW DFT. rev-vdW-DF2 made the structures and vibrations, from starts that learned potentials proposed, and r²SCAN+rVV10, optB88-vdW and RPBE are single points on those structures. optB88-vdW is close kin to rev-vdW-DF2, so their agreement shows little, and RPBE has no dispersion, so it binds large fragments too weakly. A star marks what is adsorbed. Each fragment is alone in its cell on a clean face, where a film that grows is crowded and rough. Energies are electronic, with no zero-point energy unless they say so. The slab is Ta27Si60, with its lowest 45 atoms held, in a cell of 1.53 nm² by 22.5 Å, with a dipole correction. Its k-mesh is 2×2 shifted for structures and 3×3 shifted for energies, which are extrapolated from a Gaussian smearing of 0.2 eV. Each energy had a search for lower electronic states. rev-vdW-DF2's also tested for a magnet, and the other methods have spin only where it found one. Free molecules and solids were relaxed in rev-vdW-DF2 too, in cells and meshes of their own, and each method has one cutoff for them and the slab. Atoms count as bonded within 1.22 times the sum of their covalent radii plus 0.1 Å, and hollows of different stacking aren't told apart. Wavenumbers are with the slab held still, so by the reduced mass the stretch of a bond to one of its atoms is too low, by up to about half where that atom is much the lighter.", "search": "The learned potential PET-MAD relaxed 32 starts, which were made by docking it at random sites. It then tried 16 changes to the lowest. Another learned potential relaxed 48 more starts. DFT relaxed 4 of the proposed structures.", "known_errors": ["Against 9 binding energies of H, O and small molecules on Ru, Rh and Ir, derived from measurements, the mean absolute error was 0.33 eV (29% of the mean size) in rev-vdW-DF2, 0.49 (43%) in r²SCAN+rVV10, 0.33 (29%) in optB88-vdW and 0.29 (25%) in RPBE. In rev-vdW-DF2, all of them were too strong. RPBE's error is mostly that of NH₃ and two alkanes, which it binds too weakly or not at all. In rev-vdW-DF2, 7 differences between them of over 0.2 eV (0.61 on average) were 25% off, and 100% had the right sign. So rev-vdW-DF2 missed our pass mark (0.2 eV and 25%, with differences under 50% off and 85% right in sign). Trends between faces are barely tested. No measured case had a halogen, a precursor or a large ligand, or was on Mo or a compound.", "A random 75 early fragments were searched again, about three times as hard and from another seed. In rev-vdW-DF2 that found a state over 0.1 eV lower (3% of a mean formation energy) in 6 of them, by at most 0.8 eV. The larger ones among them had had about 50 to 65 starts on PET-MAD, where later ones have 112."], "formation_energy_eV": {"reaction": "CH4(g) → CH* + 1.5 H2(g)", "rev-vdW-DF2": 0.72, "r²SCAN+rVV10": 0.77, "optB88-vdW": 0.69, "RPBE": 1.11, "range": "0.42 eV, 51% of their mean size (0.08 eV without RPBE)", "signs": "agree"}, "in_rev-vdW-DF2": {"bonded": "C to 2 Si and 1 Ta", "bonds_to_the_slab_Å": {"C1–Si(s)": [1.83, 1.88], "C1–Ta(s)": [2.27]}, "own_bonds_Å": {"C1–H2": 1.1}, "bader_charge_e": -1.72, "bader_charges_e": {"C1": -1.79, "H2": 0.07}, "work_function_eV": {"clean": 4.94, "with_it": 4.86}, "d_band_centre_of_the_bonded_atoms_when_clean_eV": 0.57, "largest_move_of_a_slab_atom_Å": 0.45, "wavenumbers_cm-1": "368 549 639 647 855 3037", "poses_and_their_eV_above_it_on_the_structures_mesh": [["C to 2 Si and 1 Ta", 0.0], ["C to 2 Si and 1 Ta", 0.03], ["C to 1 Si and 2 Ta", 0.12], ["C to 1 Si and 2 Ta", 0.26]], "structure_Å": "C1 0.00 0.00 0.26; H2 0.43 -0.33 1.22; Ta(s) -0.14 -1.31 -1.58; Si(s) 0.79 1.37 -0.66; Si(s) -1.87 0.03 0.09"}, "run_times": ["a search for a fragment's poses with the learned potential PET-MAD (89 atoms): 84 s on 16 vCPUs (AMD EPYC).", "relaxations with a learned potential, and not DFT (89 atoms): 5 s on one shared H100.", "rev-vdW-DF2 relaxation of a slab, 5 runs (87 to 89 atoms): 36 to 163 s each on 16 vCPUs (AMD EPYC, Intel Xeon).", "rev-vdW-DF2 single point on a slab, with a search for lower electronic states, 3 runs (87 to 89 atoms): 24 to 279 s each on 16 vCPUs (AMD EPYC).", "r²SCAN+rVV10 single point on a slab, with a search for lower electronic states, 2 runs (87 to 89 atoms): 109 to 471 s each on 16 vCPUs (AMD EPYC, Intel Xeon).", "optB88-vdW single point on a slab, with a search for lower electronic states, 2 runs (87 to 89 atoms): 45 to 172 s each on 16 vCPUs (AMD EPYC, Intel Xeon).", "RPBE single point on a slab, with a search for lower electronic states, 2 runs (87 to 89 atoms): 39 to 116 s each on 16 vCPUs (AMD EPYC, Intel Xeon).", "rev-vdW-DF2 force constants of an adsorbate by finite differences in the DFT code (89 atoms): 228 s on 16 vCPUs (AMD EPYC)."]}